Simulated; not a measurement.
{"formula": "Ga2O3", "space_group": "Pna2_1", "property": "dielectric response", "method": {"name": "r²SCAN perturbation theory, at 0 K", "program": "dft", "known_error": "In our tests against measurements, in r²SCAN, electronic permittivities of main-group and closed-shell compounds were typically 4% too high (65 crystals), and static ones under 20 were 4% off (85, mostly measured at room temperature)."}, "notes": ["The indices and the reflectance, at normal incidence, hold well below the gap and above the vibrations, and the polarisability is by Clausius and Mossotti's relation. A single permittivity is a mean over directions, and the single index and the reflectance follow from the mean electronic permittivity. The principal indices are listed lowest first, and the birefringence is their spread.", "Tensors have x along a and y in the plane of a and b, and a Born tensor is that of the atom at its site's listed position, with a row for each direction of the field. An element's sites are numbered in the structure's order.", "The listed frequencies are harmonic, at Γ and transverse, with each degenerate set given once. Stability away from Γ wasn't calculated.", "The static permittivity is for a cell that keeps its shape, so it leaves out any part from a piezoelectric strain.", "The remaining notes are on the crystal's structure and ground state.", "The gap in r²SCAN is typically 20 to 30% too narrow, by our tests."], "caution": "The crystal's structure or ground state is in some doubt; see the notes after the results.", "structure": {"cell": {"a": 5.043, "b": 8.671, "c": 9.285}, "sites": [["Ga", "4a", 0.1788, 0.0319, 0], ["Ga", "4a", 0.1785, 0.3483, 0.2023], ["Ga", "4a", 0.1875, 0.6617, 0.013], ["Ga", "4a", 0.1922, 0.3493, 0.7907], ["O", "4a", 0.021, 0.1675, 0.1422], ["O", "4a", 0.0221, 0.4881, 0.637], ["O", "4a", 0.0272, 0.8247, 0.1306], ["O", "4a", 0.1509, 0.0019, 0.4075], ["O", "4a", 0.1508, 0.6708, 0.375], ["O", "4a", 0.1536, 0.3409, 0.4018]], "relaxed_in": "r²SCAN", "starting_structure": "a calculated one from the Materials Cloud three-dimensional crystals database, as copied in the data set Massive Atomic Diversity"}, "values": {"static_permittivity": 17.1, "electronic_permittivity": 3.88, "ionic_permittivity": 13.3, "refractive_index": 1.97, "principal_refractive_indices": [1.959, 1.968, 1.985], "birefringence": 0.026, "reflectance_below_the_gap": 0.107, "electronic_polarisability_Å3_per_formula_unit": 5.94, "static_permittivity_tensor": [[17.8, 0, 0], [0, 15.8, 0], [0, 0, 17.8]], "electronic_permittivity_tensor": [[3.94, 0, 0], [0, 3.87, 0], [0, 0, 3.84]], "born_charges_e": [{"site": "Ga1", "mean": 3.29, "tensor": [[3.3, -0.16, -0.07], [-0.07, 3.39, -0.02], [-0.12, -0.07, 3.18]]}, {"site": "Ga2", "mean": 2.94, "tensor": [[2.89, 0.03, 0.01], [-0.11, 2.9, 0], [0.01, -0.04, 3.02]]}, {"site": "Ga3", "mean": 3.19, "tensor": [[3.45, 0.12, 0.03], [0.11, 3.25, 0.05], [0.01, -0.03, 2.88]]}, {"site": "Ga4", "mean": 3.3, "tensor": [[3.31, 0.01, 0.05], [-0.1, 3.17, 0.02], [0.06, 0.17, 3.43]]}, {"site": "O1", "mean": -2.0, "tensor": [[-2.19, -0.15, 0.27], [-0.09, -2.07, -0.46], [0.28, -0.44, -1.75]]}, {"site": "O2", "mean": -2.15, "tensor": [[-2.09, 0.08, 0.07], [0.22, -2.26, -0.11], [0.07, -0.16, -2.1]]}, {"site": "O3", "mean": -2.3, "tensor": [[-2.46, -0.11, -0.27], [-0.12, -2.12, 0.2], [-0.29, 0.17, -2.31]]}, {"site": "O4", "mean": -2.04, "tensor": [[-2.1, 0, 0.27], [-0.02, -2.11, -0.52], [0.27, -0.52, -1.93]]}, {"site": "O5", "mean": -2.06, "tensor": [[-2.13, -0.08, -0.29], [-0.04, -2.1, 0.45], [-0.32, 0.5, -1.95]]}, {"site": "O6", "mean": -2.17, "tensor": [[-1.98, -0.04, 0.04], [0.03, -2.06, 0.07], [0.08, 0.12, -2.47]]}], "infrared_active_frequencies_cm-1": [78, 86, 98, 108, 125, 126, 142, 147, 148, 154, 157, 167, 171, 171, 172, 195, 197, 210, 218, 227, 230, 232, 233, 244, 246, 248, 249, 258, 265, 268, 280, 283, 286, 294, 298, 303, 305, 319, 320, 326, 338, 341, 350, 351, 356, 377, 378, 387, 388, 399, 402, 413, 423, 426, 456, 462, 475, 475, 497, 502, 502, 541, 541, 542, 558, 580, 598, 617, 620, 621, 639, 645, 657, 658, 663, 673, 680, 683, 689, 697, 700, 713, 714, 717, 741, 744, 776], "permittivity_that_each_adds": [0.56, 1.99, 0.68, 0.49, 0.01, 0.32, 0.26, 0.0, 0.01, 0.0, 0.0, 0.19, 0.12, 0.0, 0.09, 0.06, 1.5, 0.23, 0.02, 0.14, 0.18, 0.1, 0.06, 0.53, 0.04, 0.28, 0.49, 0.02, 0.17, 0.0, 0.0, 0.07, 0.0, 0.08, 0.52, 0.03, 0.03, 0.01, 0.03, 0.03, 0.16, 0.63, 0.02, 0.14, 0.0, 0.0, 0.36, 0.05, 0.14, 0.02, 0.06, 0.0, 0.03, 0.33, 0.38, 0.32, 0.2, 0.01, 0.03, 0.25, 0.27, 0.0, 0.0, 0.06, 0.05, 0.0, 0.04, 0.0, 0.0, 0.02, 0.05, 0.0, 0.04, 0.01, 0.06, 0.0, 0.0, 0.02, 0.0, 0.0, 0.0, 0.01, 0.05, 0.07, 0.01, 0.01, 0.0], "other_optical_frequencies_cm-1": [86, 106, 128, 154, 168, 180, 189, 209, 231, 256, 267, 270, 303, 316, 331, 369, 398, 427, 445, 471, 492, 552, 586, 614, 622, 653, 691, 713, 721, 742], "highest_polar_longitudinal_frequency_cm-1": 778}, "measured": ["Measured on Ga2O3 (C2/m): electronic permittivity 3.61.", "Measured on Ga2O3 (β, C2/m): electronic permittivity 3.6.", "Measured on Ga2O3 (orthorhombic kappa (epsilon), Pna21): highest zone-centre phonon 782.3 cm⁻¹ (film, 293 K, polarized micro-Raman).", "Measured on Ga2O3 (Pna21): refractive index 1.98 (film, 273 nm, at 633 nm, spectroscopic ellipsometry).", "Measured on Ga2O3 (Pna21): refractive index 1.94 (film, 185 nm, at 633 nm, spectroscopic ellipsometry).", "Measured on Ga2O3 (β, C2/m): static permittivity 9.57.", "Measured on Ga2O3 (C2/m): static permittivity 10 (approximate)."], "ground_state": {"method": "r²SCAN", "program": "dft", "energy_above_hull_meV_per_atom": 16, "magnetic_order": "none"}, "notes_on_the_results": {"notes": ["Of the 13.3 that the ions add to the mean permittivity, 1.99 comes from the vibration at 86 cm⁻¹ (kinetic energy 66% Ga and 34% O) and 1.50 from that at 197 cm⁻¹ (51% O and 49% Ga). The lowest vibration that adds 0.1 or more is at 78 cm⁻¹ (73% Ga and 27% O), and adds 0.56. The polar vibrations' mean frequency, weighted by what each adds and taken over inverse squares, is 145 cm⁻¹.", "The lowest optical vibration's kinetic energy is 73% Ga and 27% O, and the highest one's 89% O and 11% Ga.", "The remaining notes are on the crystal's structure and ground state.", "The crystal lies 16 meV per atom above another structure of this formula, a measured one (COD 2004987) in space group C2/m."]}, "run_times": {"this_property": ["r²SCAN DFPT Γ-point phonons, permittivity and Born charges with their ground state (40 atoms, 24 k-points, further k-points of its own for the field's response): 4.7 min on 16 vCPUs (AMD EPYC)."]}}